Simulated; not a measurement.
{"formula": "Mg3MoN4", "space_group": "Pmn2_1", "property": "surface energy and band edges", "of": {"face": "(1 1 0)", "termination": "Mg, with N at 0.11 Å and Mg at 0.34 Å beneath it as cut"}, "method": {"name": "r²SCAN on a slab, with HSE06 for the band edges that are marked so", "program": "dft", "known_error": "In our tests on ten faces, ionisation energies were on average 0.4 eV off in HSE06 and 0.8 in r²SCAN, and up to 1.1 and 1.7 too low (MgO), and seven faces' affinities 0.3 and 0.4 eV off on average, and up to 0.9 and 1.2; the surface energy is untested."}, "notes": ["The band edges are the crystal's own, and leave out the face's states in the gap.", "The cut breaks 12.9 Mg–N (2.08 to 2.10 Å) bonds per nm², for the two new faces together.", "The slab is bare and stoichiometric. A learned potential (PET-OMat) chose its cut and starting positions, from which r²SCAN relaxed it, with its middle held. A reconstruction may have been missed.", "The remaining notes are on the crystal's structure and ground state.", "The gap in r²SCAN is typically 20 to 30% too narrow, by our tests."], "caution": "The crystal's structure or ground state is in some doubt; see the notes after the results.", "structure": {"cell": {"a": 6.726, "b": 5.816, "c": 5.229}, "sites": [["Mg", "2a", 0, 0.1612, 0], ["Mg", "4b", 0.2476, 0.3309, 0.4993], ["Mo", "2a", 0, 0.8293, 0.4906], ["N", "2a", 0, 0.1351, 0.5969], ["N", "2a", 0, 0.8266, 0.1381], ["N", "4b", 0.2305, 0.6774, 0.5976]], "relaxed_in": "r²SCAN", "starting_structure": "a calculated one from the Materials Project", "slab": {"atoms": 80, "thickness_A": 22.0, "surface_cell": {"a": 5.23, "b": 8.89, "gamma": 90.0}}}, "values": {"surface_energy_J_per_m2": 1.28, "ionisation_energy_eV": 4.85, "electron_affinity_eV": 1.4, "ionisation_energy_hse06_eV": 5.32, "electron_affinity_hse06_eV": 1.06, "gap_at_face_eV": 3.35, "filled_surface_states_above_valence_top_eV": 0.11, "tensile_surface_stress_averaged_over_directions_N_per_m": -0.5, "outer_atoms_move_out_from_slab_middle_A": {"Mg": -0.2}}, "ground_state": {"method": "r²SCAN", "program": "dft", "energy_above_hull_meV_per_atom": 0, "magnetic_order": "none"}, "notes_on_the_results": {"notes": ["The remaining notes are on the crystal's structure and ground state.", "Learned potentials relaxed some other structures of this formula and put them higher, and DFT didn't calculate them, so one may still be lower."]}, "run_times": {"this_property": ["The learned potential PET-OMat, first guess at the structure, which DFT may not use (16 atoms): 12 s on 4 vCPUs (AMD EPYC).", "The learned potential PET-OMat, screening and relaxations of candidate slabs, 3 runs (at most 128 atoms): from 75 s (1 face) to 9.1 min (13 faces) on 16 vCPUs (AMD EPYC), summing to 12 min.", "r²SCAN relaxation in a fixed cell, 2 runs (cell with vacuum): 33 s (32 atoms, 12 k-points, 4 steps) and 49 s (48 atoms, 8 k-points, 5 steps) on 4 vCPUs.", "r²SCAN relaxation in a fixed cell, 5 runs (cell with vacuum): from 14 s (32 atoms, 9 k-points, 5 steps) to 82 s (48 atoms, 42 k-points, 4 steps) on 16 vCPUs (AMD EPYC), summing to 3.8 min.", "r²SCAN single point, 10 runs: from 6 s (16 atoms, 72 k-points) to 2.8 min (48 atoms, 12 k-points, cell with vacuum) on 4 vCPUs, summing to 8.2 min.", "r²SCAN single point, 6 runs: from 21 s (32 atoms, 25 k-points, cell with vacuum) to 1.7 min (48 atoms, 90 k-points, cell with vacuum) on 16 vCPUs (AMD EPYC), summing to 5.0 min.", "r²SCAN single point with band energies, 3 runs (bands at 22 k-points, cell with vacuum): from 42 s (48 atoms, 12 k-points) to 1.8 min (48 atoms, 90 k-points) on 16 vCPUs (AMD EPYC), summing to 3.8 min.", "r²SCAN single point with band energies (16 atoms, 36 k-points, bands at 1 k-point): 8 s on 4 vCPUs (AMD EPYC).", "HSE06 single point with band energies (16 atoms, 36 k-points, bands at 6 k-points): 28 s on 16 vCPUs (AMD EPYC).", "HSE06 single point, 3 runs (cell with vacuum): from 2.9 min (32 atoms, 6 k-points) to 11 min (48 atoms, 6 k-points) on 16 vCPUs (AMD EPYC), summing to 22 min.", "Together these used 13 vCPU-hours.", "These runs were for 3 cuts of its faces together."]}}